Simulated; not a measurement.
{"formula": "RuSbO4", "space_group": "P2_1/c", "property": "band gap", "method": {"name": "HSE06, without phonons or spin–orbit coupling", "program": "dft", "known_error": "In our one test on a magnet of a 4d or 5d metal HSE06's gap was about 2 eV wider than the measured one, and in 44 magnetic insulators of 3d metals it missed by 0.7 eV on average."}, "notes": ["Whether the gap is direct is judged in the zone of the magnetic cell, which is twice as large as the crystal's primitive cell and folds its bands.", "Spin–orbit coupling, which is left out, may change this gap.", "An atomic sphere holds only a third to three quarters of a 4d or 5d ion's spin.", "The remaining notes are on the crystal's structure and ground state.", "The magnetic orders were compared without spin–orbit coupling, which is strong on Ru, and can change which is lowest.", "r²SCAN can choose the wrong magnetic order, or give one to a crystal that really has none."], "values": {"band_gap_eV": 2.04, "gap_type": "indirect", "least_direct_gap_eV": 2.12, "band_gap_with_spin_orbit_eV": null, "sizes_of_the_largest_moments_within_atomic_spheres_μB": {"Ru": 0.63}}, "structure": {"cell": {"a": 5.576, "b": 4.647, "c": 5.612, "beta": 111.58}, "sites": [["Ru", "2a", 0, 0, 0], ["Sb", "2d", 0.5, 0, 0.5], ["O", "4e", 0.156, 0.1913, 0.3517], ["O", "4e", 0.3519, 0.6979, 0.6616]], "relaxed_in": "r²SCAN", "starting_structure": "a calculated one from the Alexandria database"}, "ground_state": {"method": "r²SCAN", "program": "dft", "energy_above_hull_meV_per_atom": 0, "band_gap_eV": 0.71, "band_gap_with_spin_orbit_eV": 0.71, "magnetic_order": "antiferromagnetic"}, "notes_on_the_results": {"notes": ["HSE06 with spin–orbit coupling isn't set up here for magnets. The change that the coupling makes in r²SCAN would leave a gap of 2.04 eV, but what it does to this partly filled shell there needn't hold in HSE06."]}, "run_times": {"this_property": ["HSE06 single point with band energies (24 atoms, 32 k-points, bands at 8 k-points, spin-polarised): 64 s on 16 vCPUs (AMD EPYC)."]}}